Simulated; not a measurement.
{"formula": "Ca4Zn3In", "space_group": "I4/mmm", "property": "relaxed structure and formation energy", "method": {"name": "r²SCAN", "program": "dft", "known_error": "On alloys and other crystals with few anions or none in our tests, it missed measured formation enthalpies by 0.05 eV per atom and volumes by 1.5% on average. Its competing phases and elements may have used any of our builds. Put on one zero, their energies agreed within 0.13 meV per atom in nine of ten, but about one magnetic run in fifty ended in another state."}, "notes": ["A learned potential took the relaxation's first steps, and DFT finished it. No distortion of lower symmetry was looked for, except any that an order of spins or orbitals brings, so the crystal may be unstable against one.", "The hull is built from a list of measured and predicted phases of these elements, in the same method. Most of those were relaxed by a learned potential and then loosely by DFT, which in a few left the potential's cell as it was.", "The states at the Fermi level are averaged over about 0.1 eV.", "A label such as Zn1 counts that element's sites, in the structure's order.", "The formation energy is relative to fcc Ca, hcp Zn and tetragonal In.", "Our list of phases has no other structure of this formula, so none was compared."], "structure": {"cell": {"a": 5.26, "c": 14.739}, "sites": [["Ca", "8g", 0, 0.5, 0.1281], ["Zn", "2a", 0, 0, 0], ["Zn", "4e", 0, 0, 0.2501], ["In", "2b", 0, 0, 0.5]], "relaxed_in": "r²SCAN", "before_relaxation": {"source": "a calculated one from the Alexandria database", "space_group": "I4/mmm", "cell": {"a": 5.303, "c": 14.788}, "sites": [["Ca", "8g", 0, 0.5, 0.128], ["Zn", "2a", 0, 0, 0], ["Zn", "4e", 0, 0, 0.2508], ["In", "2b", 0, 0, 0.5]]}}, "values": {"formation_energy_eV_per_atom": -0.316, "energy_above_hull_meV_per_atom": 51, "cohesive_energy_eV_per_atom": 2.21, "band_gap_eV": 0.0, "states_at_fermi_level_per_eV_per_atom": 0.57, "unenhanced_sommerfeld_coefficient_mJ_per_K2_per_mol_of_atoms": 1.33, "density_g_per_cm3": 3.84, "volume_Å3_per_atom": 25.49, "magnetic_order": "none", "dimensions_of_bonding": 3, "is_polar": false, "nearest_neighbours_Å": {"Ca–Zn": 3.18, "Ca–In": 3.24}, "neighbours": {"Ca": "6 Zn (2 at 3.18, 2 at 3.19 and 2 at 3.24 Å), 2 In at 3.24 Å and 6 Ca (1 at 3.59, 4 at 3.72 and 1 at 3.78 Å)", "Zn1": "8 Ca at 3.24 Å", "Zn2": "8 Ca (4 at 3.18 and 4 at 3.19 Å) [cube]", "In": "8 Ca at 3.24 Å"}, "shortest_distances_of_other_pairs_Å": {"Zn–In": 3.68, "Zn–Zn": 3.69}, "lowest_mixture_of_other_formulas": [{"formula": "CaZn2", "space_group": "Imma", "share_of_atoms": 0.562, "formation_energy_eV_per_atom": -0.318, "structure_is_from": "the Materials Project"}, {"formula": "Ca8In3", "space_group": "P-1", "share_of_atoms": 0.344, "formation_energy_eV_per_atom": -0.423, "structure_is_from": "the Materials Project"}, {"formula": "Ca2In", "space_group": "Pnma", "share_of_atoms": 0.094, "formation_energy_eV_per_atom": -0.468, "structure_is_from": "the Materials Project"}], "energy_above_that_mixture_meV_per_atom": 51}, "notes_on_the_results": {"notes": ["No lower state came from starting with parallel spins. The first, coarse run had moments, which died in the relaxation."]}, "run_times": {"relaxation_and_ground_state": ["The learned potential PET-MAD, first guess at the structure, which DFT may not use (8 atoms): 10 s on 4 vCPUs (AMD EPYC).", "r²SCAN single point, 5 runs (8 atoms): from 6 s (147 k-points, light settings) to 13 s (512 k-points) on 4 vCPUs (AMD EPYC), summing to 47 s.", "r²SCAN relaxation, 3 runs (8 atoms): from 11 s to 16 s (both of those: 200 k-points, spin-polarised, 4 steps) on 16 vCPUs (AMD EPYC), summing to 40 s.", "r²SCAN single point with band energies (8 atoms, 243 k-points, bands at 111 k-points): 12 s on 4 vCPUs (AMD EPYC).", "Together these used 15 vCPU-minutes."]}}